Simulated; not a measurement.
{"formula": "Li8OBr3Cl3", "space_group": "R-3m", "property": "electric field gradients and quadrupole couplings", "method": {"name": "r²SCAN", "program": "dft", "known_error": "In our tests on 74 crystals, 83 quadrupole couplings of various elements lay typically 10% from the measured ones, and within 25% four times in five, though small ones can be far off."}, "notes": ["The gradients are for atoms at rest. Vzz is the tensor's principal value of largest size. A coupling is the size of eQVzz/h, for the isotope's tabulated quadrupole moment Q (Stone, IAEA, INDC(NDS)-0833, 2021). A site's number counts its element's sites in the structure's order.", "The remaining notes are on the crystal's structure and ground state.", "The gap in r²SCAN is typically 20 to 30% too narrow, by our tests."], "structure": {"cell": {"a": 7.252, "c": 18.1}, "sites": [["Li", "6c", 0, 0, 0.2564], ["Li", "18h", 0.1273, 0.8727, 0.061], ["O", "3a", 0, 0, 0], ["Br", "9d", 0.5, 0, 0.5], ["Cl", "9e", 0.5, 0, 0]], "relaxed_in": "r²SCAN", "starting_structure": "a calculated one from the Alexandria database"}, "values": {"sites": {"Li1": {"Vzz_1e21_V_per_m2": -0.005, "asymmetry": 0.0, "isotope": "7Li", "quadrupole_coupling_size_MHz": 0.0053, "highest_NQR_line_MHz": 0.0027}, "Li2": {"Vzz_1e21_V_per_m2": -0.24, "asymmetry": 0.04, "isotope": "7Li", "quadrupole_coupling_size_MHz": 0.227, "highest_NQR_line_MHz": 0.114}, "O": {"Vzz_1e21_V_per_m2": -0.4, "asymmetry": 0.0, "isotope": "17O", "quadrupole_coupling_size_MHz": 0.245, "highest_NQR_line_MHz": 0.074}, "Br": {"Vzz_1e21_V_per_m2": 8.0, "asymmetry": 0.06, "isotope": "79Br", "quadrupole_coupling_size_MHz": 59.7, "highest_NQR_line_MHz": 29.9}, "Cl": {"Vzz_1e21_V_per_m2": 3.12, "asymmetry": 0.63, "Vzz_axis": "at right angles to c", "isotope": "35Cl", "quadrupole_coupling_size_MHz": 6.15, "highest_NQR_line_MHz": 3.28}}}, "ground_state": {"method": "r²SCAN", "program": "dft", "energy_above_hull_meV_per_atom": 36, "magnetic_order": "none"}, "notes_on_the_results": {"notes": ["By Löwdin's projections, Cl's p orbital along the axis of Vzz holds 1.90 electrons, and the two across it 1.93 each on average. These counts move charge from anions to cations, so they compare only between sites with like neighbours, and to about 0.03 electron. In our tests an imbalance of under 0.2 electron followed the gradient poorly."]}, "run_times": {"this_property": ["r²SCAN single point with electric field gradients (15 atoms, 5×5×5 k-mesh): 8 s on 4 vCPUs (Intel Xeon).", "r²SCAN single point (15 atoms, 5×5×5 k-mesh): 12 s on 4 vCPUs (Intel Xeon).", "Together these used 80 vCPU-seconds."]}}